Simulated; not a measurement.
{"formula": "SrPtSn2", "space_group": "P2_1/m", "property": "orbital make-up of the electronic states", "method": {"name": "r²SCAN, with Löwdin's projections of the states", "program": "our DFT code", "known_error": "In our tests on 61 crystals, our DFT code and VASP agreed within 0.05 eV on a centre and 1 point on a share nine times in ten, but another choice of orbitals often changes a share by 10 to 60% of itself, and typically moves a centre by 0.1 eV, or by 0.3 for an early metal's d and 0.7 for a metal's p."}, "notes": ["Our DFT code projects the states on free atoms' orbitals, made orthogonal by Löwdin's method, and our own script averages over energy, so counts and shares are approximate.", "A shell's centre is the mean energy of the middle 80% of its filled states, over all its element's atoms, and its marks are the means around their 10% and 90% points. Its count includes its share of the bonds, so a formally empty shell has one too.", "Energies are from the Fermi level, and states are counted down to −12 eV, or −17 for Sn 5s and Sn 5p. A shell may have gaps between its marks, so its centre is a mean and needn't be a level. Weight in a distant band can pull a mark far out, and the centre too.", "Densities of states are of both spins, and are converged to about 5%, except beside narrow peaks and in dips. Those at the Fermi level are averaged over about 0.1 eV, so beside a steep edge they take in its tail.", "The rest of the states lies in shells that aren't named, such as most elements' outer s, or in no orbital, as between the atoms. Most metals' empty p shells aren't projected on, so their neighbours' counts and shares take in part of that weight.", "The empty d shell of Sr is projected on for the shares, and not for the counts.", "The d shell of Sr is wide enough to take in part of the neighbours' states, so its weight at the Fermi level can be too high.", "These states are calculated without spin–orbit coupling, which would split Pt 5d and Sn 5p."], "structure": {"cell": {"a": 4.688, "b": 4.62, "c": 9.971, "beta": 103.41}, "sites": [["Sr", "2e", 0.1127, 0.25, 0.221], ["Pt", "2e", 0.3207, 0.25, 0.6422], ["Sn", "2e", 0.4518, 0.25, 0.9135], ["Sn", "2e", 0.7505, 0.25, 0.4999]], "relaxed_in": "r²SCAN", "starting_structure": "a calculated one from the Open Quantum Materials Database"}, "values": {"filled_shells": {"Pt 5d": {"electrons_per_atom": 9.1, "centre_eV": -3.56, "lower_mark_eV": -5.0, "upper_mark_eV": -2.0}, "Sn 5s": {"electrons_per_atom": 1.5, "centre_eV": -7.62, "lower_mark_eV": -9.7, "upper_mark_eV": -2.5}, "Sn 5p": {"electrons_per_atom": 3.0, "centre_eV": -2.88, "lower_mark_eV": -6.6, "upper_mark_eV": -0.5}}, "states_at_the_fermi_level_per_eV_per_atom": 0.4, "mean_states_per_eV_per_atom_in_ranges_from_the_fermi_level": {"−1.5 to 0 eV": 0.48, "−0.3 to 0 eV": 0.47, "0 to 0.3 eV": 0.35, "0 to 1.5 eV": 0.32}, "shares_at_the_fermi_level_percent": {"Sn 5p": 48, "Sr 4d": 23, "Pt 5d": 16, "Sn 5s": 6, "the rest": 8}, "states_at_the_fermi_level_per_eV_per_atom_of_its_element": {"Sr 4d": 0.36, "Pt 5d": 0.25, "Sn 5s": 0.05, "Sn 5p": 0.38}}, "ground_state": {"method": "r²SCAN", "program": "our DFT code", "energy_above_hull_meV_per_atom": 0, "magnetic_order": "none"}, "notes_on_the_results": {"notes": ["Within 1.5 eV of the Fermi level the density of states, per eV and atom and averaged over about 0.1 eV, is highest (0.52) at −0.35 eV. Within 1.5 eV of the Fermi level it is lowest (0.27) at the upper end of that range.", "The remaining notes are on the crystal's structure and ground state.", "The crystal's structure is within 0.1 Å of space group Cmcm."]}, "run_times": {"this_property": ["Our DFT code, r²SCAN single point with density of states, 2 runs (8 atoms, 256 k-points, 1,470-point k-mesh for the density of states): 34 to 43 s each on 16 vCPUs (AMD EPYC).", "Of these, the runs added for the analysis of the shells (methods run: r²SCAN) used 11 vCPU-minutes.", "Of these, the runs added for the analysis of the Fermi level (methods run: r²SCAN) used 9.1 vCPU-minutes.", "A calculation may also rest on runs that weren't added for it."]}}